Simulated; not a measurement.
{"formula": "GdBiF6", "space_group": "Amm2", "property": "magnetocrystalline anisotropy and orbital moments", "method": {"name": "r²SCAN with spin–orbit coupling, in the projected form, by second variation, and then self-consistently", "program": "dft", "known_error": "On insulators of Gd and Eu in our tests, the results that passed our checks missed the measured anisotropy by up to 0.4 meV for each such atom. r²SCAN has no unique form for spins that can tilt. On 60 random magnets with small cells, in the DFT code but with older PAW data and coarser k-meshes, the spin–orbit part in its multicollinear form, which we trust less, differed from the projected form's by a median of 21%, and had the other sign for 6."}, "notes": ["These values belong to the calculated collinear order, which may well not be the real one, and another order would have others.", "A half-filled f shell has next to no orbital moment, so its own anisotropy is small. In our tests on gadolinium and on compounds of it and of europium, the results that passed our checks missed the measured anisotropy by up to 0.4 meV for each such atom in insulators, in r²SCAN, and by up to 1.8 in metals, in PBEsol.", "The anisotropy is for 0 K, and includes the dipolar energy. We haven't tested the orbital moments against measurements.", "The remaining notes are on the crystal's structure and ground state.", "Without spin–orbit coupling, the gap in r²SCAN of a compound of Pb, Bi or Po can be far wider than the real one, as it is in PbTe and Bi₂Te₃.", "With spin–orbit coupling a gap in r²SCAN is usually too narrow, so it needn't be nearer the real one than the gap without.", "r²SCAN can choose the wrong magnetic order, or give one to a crystal that really has none."], "caution": "Some of these results are doubtful; see the notes after them.", "values": {"anisotropy_constant_MJ_per_m3": 0.22, "anisotropy_energy_meV_per_magnetic_atom": 0.14, "easy_axis": "b", "hard_axis": "a", "direction_is_clear_of_the_known_error": false, "spin_magnetisation_T": 0.78, "orbital_moments_μB": {"spins along b": {"Gd": 0.013}, "spins along c": {"Gd": 0.014}}}, "structure": {"cell": {"a": 7.125, "b": 3.736, "c": 7.821}, "sites": [["Gd", "2a", 0, 0, 0], ["Bi", "2b", 0.5, 0, 0.5054], ["F", "2a", 0, 0, 0.2988], ["F", "2b", 0.5, 0, 0.215], ["F", "4c", 0.1765, 0, 0.5939], ["F", "4c", 0.3157, 0, 0.9122]], "relaxed_in": "r²SCAN", "starting_structure": "a calculated one, made by putting other elements into a structure from the Materials Project or the Crystallography Open Database and relaxing it with the learned potential PET-OMat"}, "ground_state": {"method": "r²SCAN", "program": "dft", "energy_above_hull_meV_per_atom": 22, "magnetic_order": "ferromagnetic", "kind_of_order_is_decided_in_this_method": false}, "notes_on_the_results": {"notes": ["Spin–orbit coupling is added to the collinear state by second variation, and then self-consistently. In r²SCAN the spin moments within atomic spheres are Gd 6.89 μB. Without spin–orbit coupling, and on a rough k-mesh, the gap is about 5.3 eV. With the coupling, the narrowest in the self-consistent runs is 4.55 eV.", "The easiest direction comes out as b. Spins along c cost 0.142 meV per magnetic atom more, and along a, the hardest, 0.167. The barrier between the first two is K = 0.218 MJ/m³. K is less than semilocal functionals can miss by for half-filled f shells, so which direction is easier isn't settled.", "In meV per magnetic atom, the energy along c less that along b is made of +0.095 from spin–orbit coupling in second variation, +0.003 from making it self-consistent and +0.044 from the dipolar fields between the atoms (without a sample's shape). Half the change in each element's spin–orbit energy is Gd +0.093, Bi +0.025, F −0.005. That splits what two elements cause together equally between them, and would add up to the first part if second order were exact.", "Orbital moments are means over a site's atoms, projected on orthogonalised (Löwdin) atomic orbitals, in second variation, and positive where parallel to the atom's spin.", "The anisotropy field 2|K|/M would be 0.70 T and the hardness 0.67, but no field, magnetic hardness or energy product is given as a value, since K's sign isn't settled.", "The dipolar part is summed over the spin density of the run without spin–orbit coupling. It leaves out each atom's field on itself, taking an atom to be all the points that lie nearest to it. With touching spheres as the atoms, it would be +0.042 meV per magnetic atom, in place of +0.044.", "In its projected form, r²SCAN sees the spin density only along the direction that is being tested, so a tilt of the spins away from that direction has no exchange field.", "The finest k-mesh has 864 points, with a smearing of 0.05 eV. The directions are compared by their free energies at that smearing. The PAW data and the cutoff, of 627 eV, are the defaults of the DFT code.", "The remaining notes are on the crystal's structure and ground state.", "The magnetic order is undecided, since the lowest states are too close to rank with confidence."]}, "run_times": {"this_property": ["r²SCAN single point (8 atoms, 108 k-points, spin-polarised): 5 s on 8 vCPUs (AMD EPYC).", "NumPy and SciPy, dipolar sum over the spin density: 1 s on 8 vCPUs (AMD EPYC).", "r²SCAN single point with force-theorem magnetic anisotropy, continued from the converged state (8 atoms, 108 k-points, 864-point k-mesh for the non-self-consistent bands, spin-polarised): 31 s on 8 vCPUs (AMD EPYC).", "r²SCAN+SOC single point, 3 runs (8 atoms, 864 k-points, non-collinear): 38 to 39 s each on 8 vCPUs (AMD EPYC), summing to 1.9 min.", "Together these used 20 vCPU-minutes."]}}